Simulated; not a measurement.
{"formula": "NpO2(SeO3)", "space_group": "P2_1/m", "property": "magnetic ground state among collinear orders", "method": {"name": "r²SCAN+rVV10", "program": "dft", "known_error": "On compounds of Ce, Yb and the actinides in our tests, it told rightly whether a magnet has a net moment or is an antiferromagnet in 29 of 41, and gave moments to 30 of 43 that have no magnetic order."}, "notes": ["The moments are spins alone, and a site's is that within a sphere whose radius is about 0.4 of its atom's shortest bond.", "A label such as O2 counts that element's sites, in the structure's order.", "The values with spin–orbit coupling rest on a further run, with no atom moved and the spins started along c. All the others leave it out.", "A partly filled 5f shell has several states in r²SCAN, and a calculation can end in one that is up to 0.1 eV per atom above the lowest, with another gap and another ranking of the magnetic orders.", "The moments on neptunium are the spins alone, without the orbital moment, which opposes the spin and is usually as large or larger. The real moments on neptunium, and their order, may be quite different, or they may vanish.", "r²SCAN puts the filled 5f levels of neptunium too high and the empty ones too low, so the real gap may be much wider than r²SCAN's, as it was by 1.5 to 2 eV in our tests of three dioxides.", "With spin–orbit coupling a gap in r²SCAN+rVV10 is usually too narrow, so it needn't be nearer the real one than the gap without."], "caution": "Some of these results are doubtful; see the notes after them.", "values": {"magnetic_order": "antiferromagnetic", "kind_of_order_is_decided_in_this_method": false, "net_moment_μB_per_formula_unit": 0.0, "site_moments_μB": {"Np": [0.78, -0.78], "O2": [0.04, -0.04]}, "with_spin_orbit": {"sizes_of_spin_moments_μB": {"Np": 0.72}}, "without_it_on_the_same_k_points": {"sizes_of_spin_moments_μB": {"Np": 0.78}}, "list_of_orders": [{"order": "the ground state's order (spins opposed in all of the Np–Np pairs at 4.20 Å, none at 4.63 Å and all at 5.26 Å)", "energy_meV_per_magnetic_atom": -0.6}, {"order": "spins opposed in all of the Np–Np pairs at 4.20 Å, none at 4.63 Å and none at 5.26 Å", "energy_meV_per_magnetic_atom": -0.6}, {"order": "spins opposed in all of the Np–Np pairs at 4.20 Å, half at 4.63 Å and none at 5.26 Å", "energy_meV_per_magnetic_atom": -0.3}, {"order": "spins opposed in all of the Np–Np pairs at 4.20 Å, half at 4.63 Å and all at 5.26 Å", "energy_meV_per_magnetic_atom": -0.3}, {"order": "parallel spins", "energy_meV_per_magnetic_atom": 0}]}, "structure": {"cell": {"a": 4.201, "b": 9.259, "c": 5.26, "beta": 91.66}, "sites": [["Np", "2a", 0, 0, 0], ["Se", "2e", 0.4097, 0.25, 0.6718], ["O", "2e", 0.029, 0.25, 0.7792], ["O", "4f", -0.005, 0.596, 0.7136], ["O", "4f", 0.4902, 0.6036, 0.1428]], "relaxed_in": "r²SCAN+rVV10", "starting_structure": "a measured one from the Crystallography Open Database"}, "ground_state": {"method": "r²SCAN+rVV10", "program": "dft", "energy_above_hull_meV_per_atom": 0}, "notes_on_the_results": {"notes": ["By their coarse meshes of k-points, the list's energies can be several meV off.", "The lowest orders that were compared lie within 1 meV per magnetic atom of each other, so in this method the crystal would order only below about 10 K, if at all, unless other pairs of spins couple more strongly.", "One compound that might be among its lowest competing phases, Np₃O₄(SeO₃)₃ (from the Materials Project, space group Pbca, with 152 atoms in its primitive cell), went uncalculated, so the energy above the hull may be too low.", "The magnetic order is undecided, since the lowest states are too close to rank with confidence. One of them has a net moment of 1.0 μB per formula unit, and the values are for another. Spins are opposed in all of the Np–Np pairs at 4.20 Å and in none at 4.63 Å. The spins form alternating (1 0 −1) layers, 3.3 Å apart.", "This is the lowest state found from 13 collinear starts. The list's distances and energies, per Np, are from rougher runs with fewer k-points, on the structure relaxed from parallel spins. With the full k-points, and relaxed only where that promised a gain, this state lies 0.4 meV per Np below parallel spins. Relaxing this order promised next to no gain, so its structure is the one to which the parallel start relaxed. The gap depends on the order: in r²SCAN+rVV10 and on the same k-points, another state, with a net moment of 1.0 μB per formula unit, has a gap that is 0.10 eV narrower. The list leaves out further states, from −0.2 up."]}}